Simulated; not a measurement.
{"formula": "Sc2Ru2Ga", "space_group": "P4/mbm", "property": "optical response and colour of a metal", "method": {"name": "r²SCAN", "program": "dft", "known_error": "In our tests on 21 metals, its reflectance near 633 nm missed the measured one by 4 percentage points in the median, but by 19 to 28 in copper, TiN and AuAl₂, and in an earlier test by 38 in VN."}, "notes": ["The spectrum is that of independent particles, without local fields or spin–orbit coupling. The free electrons' damping isn't calculated, but taken as 0.1 eV. The transitions between bands are smeared by 0.1 eV, and their lifetimes, which would smooth peaks and dips, are left out.", "A reflectance is a flat surface's at normal incidence, and the colour is that of its mirror reflection in daylight. They and ε are means over polarisations. The film is free-standing and has that mean ε, and the sunlight is AM1.5G. The sphere is far smaller than the wavelength, and a value for a range is a mean over photon energy. The dip is the lowest clear local minimum from 390 to 750 nm, and its place is only rough.", "The lowest plasmon is taken as the first energy at which ε₁ rises through zero with an ε₂ under 2, or under 5 if that zero is sharp. The strongest peak of energy loss can lie far higher. Over 8 eV ε₁ often grazes zero, so the plasmon can be many eV wide, and another zero could have counted. Its energy hasn't been tested against measurement."], "values": {"unscreened_plasma_energy_of_free_electrons_eV": 3.19, "least_unscreened_plasma_energy_over_polarisations_eV": 2.34, "polarisation_of_plasmon_and_onset": "along c", "lowest_plasmon_eV": 14.54, "interband_onset_eV": null, "reflectance_percent": {"450 nm": 54, "550 nm": 56, "633 nm": 57, "650 nm": 57}, "permittivity_at_633_nm": {"ε1": 4.2, "ε2": 27}, "dip_in_reflectance": {"wavelength_nm": 420, "reflectance_percent": 53}, "interband_ε2": {"0.5 eV": 27, "0.75 eV": 27, "1 eV": 31, "1.25 eV": 34, "1.5 eV": 32, "2 eV": 26, "3 eV": 20, "5 eV": 7.6}, "colour_CIELAB": {"L*": 79, "a*": 1, "b*": 2, "C*": 2}, "sunlight_absorbed_by_an_opaque_piece_percent": 43, "daylight_through_a_10_nm_film_percent": 18, "width_of_hyperbolic_range_eV": 0.0, "absorption_of_a_small_sphere_in_water_um2_per_um3": {"400 to 700 nm": 11, "700 to 1350 nm": 3.5}, "mean_interband_ε2_from_800_to_2500_nm": 30}, "structure": {"cell": {"a": 6.564, "c": 3.992}, "sites": [["Sc", "4g", 0.1717, 0.6717, 0], ["Ru", "4h", 0.3579, 0.8579, 0.5], ["Ga", "2b", 0, 0, 0.5]], "relaxed_in": "r²SCAN", "starting_structure": "a calculated one from the Alexandria database"}, "ground_state": {"method": "r²SCAN", "program": "dft", "energy_above_hull_meV_per_atom": 75, "magnetic_order": "none"}, "notes_on_the_results": {"notes": ["The free electrons' plasma energy is 3.19 eV (2.3 across c and 4.4 along c). The plasmon is given for light polarised along c, where the crystal conducts best. That polarisation's ε₁ first rises through zero at 1.00 eV, but with an ε₂ of 25 that is too damped to count as a plasmon. The lowest zero that is sharp, or has little loss, is the plasmon at 14.54 eV.", "Up to 8 eV, the mean ε₂ of the transitions between bands has a local peak of 35 at 1.3 eV. For light polarised along c, the ε₂ of the transitions between bands is already over 1 at 0.3 eV, the lowest energy that is looked at, so no onset is given. A clear window, in which it stays under 1 just above the plasmon, is looked for only where the plasmon lies under 5 eV.", "At 633 nm, by axis, ε is 8.4 + 27i across c and −4.0 + 25i along c. Depending on the polarisation, it reflects 55% across c and 60% along c, a contrast of 5 points.", "The absorption of a small sphere of it in water has no strong, clear peak between 0.5 and 5 eV, but rises to 69 μm² per μm³ by 5 eV. The sphere's plasmon needs ε₁ near −3.5 and a small ε₂.", "From 0.38 eV to 0.99 eV, ε₁ is negative for one polarisation and positive for another, and that is the widest of several such stretches. But to count as hyperbolic it has to be larger in size than ε₂ in both, and no such range is 0.05 eV wide. Within that stretch it comes nearest at 0.55 eV, where ε is 21 + 25i across c and −36 + 44i along c."]}, "run_times": {"this_property": ["r²SCAN single point with independent-particle optics (10 atoms, 350 k-points, 175-point k-mesh for the optics, 162 bands, k·p interpolation between the k-points): 77 s on 4 vCPUs (Intel Xeon)."]}}